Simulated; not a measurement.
{"formula": "HgTe", "space_group": "F-43m", "property": "the elastic constants, and the bulk, shear and Young's moduli, in a hybrid", "method": {"name": "small strains in a hybrid, starting from the crystal as relaxed in r²SCANh", "program": "dft", "run_in": "r²SCANh", "as_run": ["The DFT code strained the relaxed crystal in r²SCANh. Its stresses are corrected for a coarse k-mesh by runs of r²SCAN. r²SCAN has next to no gap there, so that correction is rough. With unscreened exchange a metal's shear constants may be further off."], "in_general": "The crystal is strained slightly along each independent direction, in the hybrid that relaxed it and its own magnetic order. Each cell's atoms are relaxed on a coarse k-mesh, and r²SCAN's change of stress on a fine one corrects for that, except in a magnetic or correlated insulator, or where a strain nearly closes r²SCAN's gap. The moduli are Hill's means at 0 K. The DFT code relaxes the crystal and each strained cell's atoms, and gives the stresses. Our own scripts combine them and fit the constants."}, "caution": "Some of these results are doubtful; see the notes after them.", "structure": {"cell": {"a": 6.551}, "sites": [["Hg", "4a", 0, 0, 0], ["Te", "4c", 0.25, 0.25, 0.25]], "relaxed_in": "r²SCANh", "starting_structure": "a measured one from the Crystallography Open Database"}, "values": {"bulk_modulus_in_GPa": 42, "shear_modulus_in_GPa": 15, "Young's_modulus_in_GPa": 40}, "notes_on_the_results": {"notes": ["The DFT code strained the relaxed crystal in r²SCANh. Its stresses are corrected for a coarse k-mesh by runs of r²SCAN. r²SCAN has next to no gap there, so that correction is rough. With unscreened exchange a metal's shear constants may be further off.", "Elastic constants in GPa (atoms relaxed under strains of about 2%): C₁₁ = 53.1, C₁₂ = 36.4, C₄₄ = 21.6.", "A polycrystal, by Hill's mean: bulk modulus 41.9 GPa, shear modulus 14.8 GPa, Young's modulus 39.7 GPa, Poisson's ratio 0.34.", "With 1,000 k-points on the coarse mesh in place of 729, the bulk and shear moduli are 41.9 and 14.8 GPa, and single strains' stiffnesses move by up to 1%.", "Held at the hybrid's lattice and not its own, and with its atoms relaxed, r²SCAN gives a bulk modulus of 42.1 GPa and a shear modulus of 13.7 GPa."], "on_the_method": {"caveats": ["With 1,000 k-points on the coarse mesh in place of 729, the bulk and shear moduli are 41.9 and 14.8 GPa, and single strains' stiffnesses move by up to 1%."]}}, "run_times": {"this_calculation": ["r²SCAN relaxation in a fixed cell for the elastic constants (2 atoms, 18×18×18 k-mesh, 1 step): 12 s on 4 vCPUs (AMD EPYC).", "r²SCAN relaxation in a fixed cell for the elastic constants, 2 runs (2 atoms, 18×18×18 k-mesh, 3 steps): 23 to 31 s each on 16 vCPUs (AMD EPYC).", "r²SCANh relaxation in a fixed cell for the elastic constants, 2 runs (2 atoms, 9×9×9 k-mesh, 2 steps): 1.9 to 2.2 min each on 16 vCPUs.", "r²SCAN single point for the elastic constants, 6 runs (2 atoms): from 6 s (9×9×9 k-mesh) to 28 s (18×18×18 k-mesh) on 4 vCPUs, summing to 78 s.", "r²SCANh single point for the elastic constants, 2 runs (2 atoms, 10×10×10 k-mesh): 1.7 to 1.9 min each on 16 vCPUs (Intel Xeon).", "Together these used 2.4 vCPU-hours."]}}